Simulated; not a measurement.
{"formula": "Y2CoCuAl4", "space_group": "Amm2", "property": "electric field gradients and quadrupole couplings", "method": {"name": "r²SCAN", "program": "dft", "known_error": "In our tests on 74 crystals, 83 quadrupole couplings of various elements lay typically 10% from the measured ones, and within 25% four times in five, though small ones can be far off."}, "notes": ["The gradients are for atoms at rest. Vzz is the tensor's principal value of largest size. A coupling is the size of eQVzz/h, for the isotope's tabulated quadrupole moment Q (Stone, IAEA, INDC(NDS)-0833, 2021). A site's number counts its element's sites in the structure's order.", "The remaining notes are on the crystal's structure and ground state.", "r²SCAN puts the magnetic metals Cr, Fe and Co too low in energy beside many of their compounds, so one that has been made can seem unstable, most of all where that element is among its competing phases."], "caution": "Some of these results are doubtful; see the notes after them.", "values": {"sites": {"Y1": {"Vzz_1e21_V_per_m2": -9.69, "asymmetry": 0.63}, "Y2": {"Vzz_1e21_V_per_m2": -5.44, "asymmetry": 0.84}, "Co": {"Vzz_1e21_V_per_m2": 3.43, "asymmetry": 0.39, "isotope": "59Co", "quadrupole_coupling_size_MHz": 34.8, "highest_NQR_line_MHz": 7.34}, "Cu": {"Vzz_1e21_V_per_m2": 3.27, "asymmetry": 0.32, "Vzz_axis": "along a", "isotope": "63Cu", "quadrupole_coupling_size_MHz": 17.4, "highest_NQR_line_MHz": 8.83}, "Al1": {"Vzz_1e21_V_per_m2": 2.54, "asymmetry": 0.37, "isotope": "27Al", "quadrupole_coupling_size_MHz": 9.02, "highest_NQR_line_MHz": 2.64}, "Al2": {"Vzz_1e21_V_per_m2": 1.7, "asymmetry": 0.84, "isotope": "27Al", "quadrupole_coupling_size_MHz": 6.02, "highest_NQR_line_MHz": 1.64}}}, "structure": {"cell": {"a": 6.873, "b": 4.043, "c": 10.32}, "sites": [["Y", "2a", 0, 0, 0], ["Y", "2b", 0.5, 0, 0.1213], ["Co", "2a", 0, 0, 0.2731], ["Cu", "2b", 0.5, 0, 0.8424], ["Al", "4c", 0.189, 0, 0.719], ["Al", "4c", 0.301, 0, 0.4]], "relaxed_in": "r²SCAN", "starting_structure": "a calculated one from the Open Quantum Materials Database"}, "ground_state": {"method": "r²SCAN", "program": "dft", "energy_above_hull_meV_per_atom": 14, "magnetic_order": "none"}, "notes_on_the_results": {"notes": ["By Löwdin's projections, Cu's d orbitals hold 9.66 electrons, and dxy + dx²−y² − (dxz + dyz)/2 − dz² is +0.01, with z along the axis of Vzz. These counts move charge from anions to cations, so they compare only between sites with like neighbours, and to about 0.03 electron. A positive imbalance makes Vzz more positive, but uneven p orbitals, which aren't counted, often outweigh it.", "At Y1, Y2, Co, Al1 and Al2, a coarser mesh of k-points may change the gradient by up to a quarter, or by 0.04 × 10²¹ V/m² where it is small.", "Where the asymmetry is near 1, Vzz's sign and axis say little."]}, "run_times": {"this_property": ["r²SCAN single point with electric field gradients, 2 runs (8 atoms): 18 s (1,344 k-points) and 30 s (2,880 k-points) on 16 vCPUs (AMD EPYC).", "r²SCAN single point (8 atoms, 600 k-points): 29 s on 4 vCPUs (AMD EPYC).", "Together these used 15 vCPU-minutes."]}}